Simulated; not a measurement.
{"formula": "CsHf2(PO4)3", "space_group": "R-3c", "property": "lattice thermal conductivity", "of": {"temperature_K": 600}, "method": {"name": "the phonons' Boltzmann equation with three-phonon, four-phonon and isotope scattering, and wave-like tunnelling between branches, on forces from r²SCAN", "program": "The DFT code, phono3py 4.13 and FourPhonon 1.3, with our own scripts for the force constants", "known_error": "In our test of r²SCAN near 300 K on 7 crystals with such strongly damped phonons, it was typically a factor of 1.4 from the measured value, and mostly too low."}, "notes": ["The crystal is taken as perfectly ordered, and any mixing of its elements on one kind of site, as in a solid solution, would usually lower the conductivity, and greatly if their masses differ widely.", "The conductivity is a mean over directions, for the perfect lattice as it is at 0 K, whether or not that survives to this temperature.", "The force constants were fitted to the forces in 40 randomly displaced supercells, with Born charges found by perturbation theory with r²SCAN.", "The strongest bonds set the cubic forces' share, which says little of a loosely held atom.", "The carriers' medians are weighted by the heat that each mode carries, and that of the free path needn't be the product of the other two. These medians follow whichever modes still carry the heat, so more scattering can raise them.", "Branches are counted from the lowest at each wavevector.", "The phonons' mesh has 225 wavevectors, and a listed mode's share of the heat is that of all its equivalent wavevectors together. The modes nearest Γ also stand for the longer waves that the mesh misses, so their shares, and those of the lowest frequencies, depend on the mesh. The four-phonon rates are sampled at random, so the lifetime and share of a mode that is scattered mostly that way can be far off.", "Tunnelling between branches is in the conductivity, and is left out of the shares of the heat and of the medians.", "Wavevectors q are in the reciprocal axes of the conventional cell.", "The values leave out spin–orbit coupling.", "The remaining notes are on the crystal's structure and ground state.", "The gap in r²SCAN is typically 20 to 30% too narrow, by our tests."], "caution": "Some of these results are doubtful; see the notes after them.", "structure": {"cell": {"a": 8.573, "c": 24.964}, "sites": [["Cs", "6b", 0, 0, 0], ["Hf", "12c", 0, 0, 0.1532], ["P", "18e", 0.2823, 0, 0.25], ["O", "36f", 0.0261, 0.2044, 0.8963], ["O", "36f", 0.0682, 0.2177, 0.203]], "relaxed_in": "r²SCAN", "starting_structure": "a calculated one from the Materials Cloud three-dimensional crystals database, as copied in the data set Massive Atomic Diversity"}, "values": {"conductivity_W_per_m_K": 1.2, "conductivity_by_axis_W_per_m_K": {"a": 1.2, "b": 1.2, "c": 1.3}, "isotopically_pure_conductivity_W_per_m_K": 1.2, "conductivity_in_100_nm_grains_W_per_m_K": 1.1, "conductivity_by_axis_within_one_100_nm_grain_W_per_m_K": {"a": 1.1, "b": 1.1, "c": 1.2}, "frequency_below_which_heat_is_carried_in_100_nm_grains_cm-1": {"50%": 64, "90%": 202}, "percent_of_heat_by_the_lowest_three_branches_in_100_nm_grains": 39, "lattice_thermal_diffusivity_mm2_per_s": 0.51, "isochoric_heat_capacity_MJ_per_m3_K": 2.44, "heat_carriers": {"median_free_path_nm": 5.4, "median_speed_km_per_s": 2.6, "median_lifetime_ps": 2.6, "percent_of_heat_capacity_that_carries_half_the_heat": 0.48}, "frequency_below_which_heat_is_carried_cm-1": {"50%": 59, "90%": 186}, "percent_of_heat_by_frequency_cm-1": {"0 to 50": 48, "50 to 100": 27, "100 to 150": 10, "150 to 200": 6, "200 to 250": 2, "250 to 300": 0, "300 to 350": 1, "over 350": 5}, "percent_of_heat_by_branch": {"1": 23, "2": 22, "3": 2, "4": 0, "5": 6, "6": 6, "7 to 108": 40}, "modes_that_carry_the_most_heat": [{"branch": 1, "at": "q = (1/5, 0, 0)", "equivalent_wavevectors": 6, "frequency_cm-1": 26, "speed_km_per_s": 2.7, "lifetime_ps": 17, "percent_of_heat": 7.8}, {"branch": 2, "at": "q = (1/5, 0, 0)", "equivalent_wavevectors": 6, "frequency_cm-1": 37, "speed_km_per_s": 4.0, "lifetime_ps": 6.2, "percent_of_heat": 6.1}, {"branch": 2, "at": "q = (1/5, 0, 1/3)", "equivalent_wavevectors": 6, "frequency_cm-1": 33, "speed_km_per_s": 3.7, "lifetime_ps": 7.8, "percent_of_heat": 5.5}, {"branch": 1, "at": "q = (0, 1/5, 1/3)", "equivalent_wavevectors": 6, "frequency_cm-1": 28, "speed_km_per_s": 2.6, "lifetime_ps": 15, "percent_of_heat": 5.4}, {"branch": 2, "at": "q = (0, 1/5, 1/3)", "equivalent_wavevectors": 6, "frequency_cm-1": 30, "speed_km_per_s": 3.3, "lifetime_ps": 9.2, "percent_of_heat": 5.2}, {"branch": 1, "at": "q = (1/5, 0, 1/3)", "equivalent_wavevectors": 6, "frequency_cm-1": 32, "speed_km_per_s": 2.4, "lifetime_ps": 11, "percent_of_heat": 3.4}, {"branch": 1, "at": "q = (0, 0, 1/3)", "equivalent_wavevectors": 2, "frequency_cm-1": 19, "speed_km_per_s": 4.1, "lifetime_ps": 20, "percent_of_heat": 2.9}, {"branch": 2, "at": "q = (0, 0, 1/3)", "equivalent_wavevectors": 2, "frequency_cm-1": 19, "speed_km_per_s": 4.1, "lifetime_ps": 20, "percent_of_heat": 2.9}], "heat_capacity_weighted_anharmonic_linewidth_percent_of_frequency": 5.4, "that_linewidth_without_four_phonon_scattering_percent": 3.1, "cubic_forces_at_classical_thermal_displacements_percent_of_harmonic": 18, "four_phonon_percent_of_heat_carrying_phonons_scattering": 30, "tunnelling_percent_of_conductivity": 42}, "ground_state": {"method": "r²SCAN", "program": "dft", "energy_above_hull_meV_per_atom": 0, "magnetic_order": "none"}, "notes_on_the_results": {"notes": ["The conductivity would be 31% higher without four-phonon scattering, and unchanged in the relaxation-time approximation.", "Our own correction for the longest sound waves, which phono3py's mesh samples poorly, gives 8% of the conductivity.", "The grains' walls are taken to scatter every phonon. The conductivity in grains includes 0.51 W/(m K) of tunnelling, which was calculated again with the walls' scattering added to the modes' widths. The values by axis within one grain include tunnelling.", "Tunnelling isn't calculated again for the mean values without four-phonon scattering and with one isotope of each element, but is held at 0.51 W/(m K).", "By the fitted force constants, the lowest optical mode at Γ is 48 cm⁻¹, moving the atoms mostly perpendicular to c, with 96% of its kinetic energy on Cs; and the lowest mode of the waves that double the cell, at q = (0, 1/2, 1), is 39 cm⁻¹, moving the atoms mostly perpendicular to c, with 73% of its kinetic energy on Cs, 12% on O and 11% on Hf. Under 40 cm⁻¹ the fit can be off by tens of cm⁻¹, and can hide a weak instability. A mode can be low because its atoms are heavy, so these shares needn't show which atom is held most loosely.", "At 600 K its phonons are strongly damped. Heat then also shifts their frequencies, which is left out, and can change the value by a third or more.", "A separate calculation of its harmonic spectrum, by frozen waves, found no imaginary mode at its own wavevectors."]}, "run_times": {"this_property": ["Drawing of randomly displaced supercells: 3 s on 4 vCPUs (Intel Xeon).", "r²SCAN single point, 44 runs: from 9 s (108 atoms, 2 k-points) to 50 s (180 atoms, 4 k-points) on 16 vCPUs, summing to 18 min.", "r²SCAN DFPT permittivity and Born charges with their ground state (36 atoms, 25 k-points, further k-points of its own for the field's response): 21 s on 16 vCPUs (AMD EPYC).", "phono3py and FourPhonon, phonon Boltzmann transport with three-phonon scattering and randomly sampled four-phonon processes, after a fit of force constants to given forces (36 atoms, 225 three-phonon q-points): 14 min on 16 vCPUs (AMD EPYC).", "Together these used 8.5 vCPU-hours."]}}